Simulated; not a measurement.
{"formula": "CaYbAsBr", "space_group": "R3m", "property": "plasma frequency and Fermi velocity", "method": {"name": "r²SCAN+rVV10", "program": "The DFT code and BoltzTraP2 26.3.1", "known_error": "In our tests on 28 metals, its plasma frequencies missed the measured ones by 13% in the median and were mostly too high, most of all in the magnets Fe and FeSn, at 1.7 and 2.6 times the measured."}, "notes": ["BoltzTraP2 interpolated the bands from 512 irreducible k-points. The sums over the Fermi surface are at 300 K, without spin–orbit coupling. The plasma frequency is Drude's, unscreened. All electrons are taken to have one mean free path λ, which isn't calculated. Correlations that make electrons heavier are left out.", "r²SCAN+rVV10 puts ytterbium's filled 4f states too high, so the real crystal may be a semiconductor, with no Fermi surface.", "The remaining notes are on the crystal's structure and ground state.", "r²SCAN binds trivalent Yb too weakly, by about 0.6 eV for each Yb atom beyond its usual error, and divalent YbCl₂ by 0.4, in our tests against measurement."], "caution": "The crystal's structure or ground state is in some doubt; see the notes after the results.", "values": {"plasma_frequency_eV": 0.79, "rms_fermi_velocity_1e5_m_per_s": 1.59, "resistivity_times_mean_free_path_1e-16_ohm_m2": 221, "lowest_plasma_frequency_eV": 0.73, "highest_plasma_frequency_eV": 0.82, "resistivity_times_mean_free_path_along_best_axis_1e-16_ohm_m2": 201, "resistivity_times_mean_free_path_along_worst_axis_1e-16_ohm_m2": 273}, "structure": {"cell": {"a": 4.239, "c": 20.674}, "sites": [["Ca", "3a", 0, 0, 0], ["Yb", "3a", 0, 0, 0.4764], ["As", "3a", 0, 0, 0.7396], ["Br", "3a", 0, 0, 0.237]], "relaxed_in": "r²SCAN+rVV10", "starting_structure": "a calculated one from the Open Quantum Materials Database"}, "ground_state": {"method": "r²SCAN+rVV10", "program": "dft", "energy_above_hull_meV_per_atom": 29, "magnetic_order": "none"}, "notes_on_the_results": {"notes": ["The plasma frequency is 0.82 eV in the ab plane and 0.73 along c, with a root mean square of 0.79. On their own k-mesh, these sums have 0.25 states per eV and atom at the Fermi level.", "The resistivity times λ is 201 × 10⁻¹⁶ Ω m² in the ab plane and 273 along c, with a harmonic mean of 221.", "The remaining notes are on the crystal's structure and ground state.", "r²SCAN puts ytterbium's filled 4f states too high, which often closes a gap. In that functional the crystal's electrons nearly fill whole bands, so the real one may well be a semiconductor.", "Spin–orbit coupling takes the ground state's density of states at the Fermi level from 0.37 to 0.64 per eV per atom. So large a change may come from a sharp peak, and is then unreliable."]}, "run_times": {"this_property": ["r²SCAN+rVV10 single point with band energies, 2 runs (4 atoms, 500 k-points): 17 s (bands at 98 k-points) and 19 s (bands at 213 k-points) on 4 vCPUs (Intel Xeon).", "r²SCAN+rVV10 single point with band energies, 3 runs (4 atoms, 500 k-points): from 5 s (bands at 512 k-points) to 13 s (bands at 320 k-points) on 16 vCPUs, summing to 25 s.", "BoltzTraP2, band interpolation and Boltzmann transport, 3 runs (4 atoms, 8 bands): from 8 s (98 irreducible k-points) to 10 s (512 irreducible k-points) on 4 vCPUs (Intel Xeon), summing to 26 s.", "Together these used 11 vCPU-minutes."]}}